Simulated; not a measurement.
{"formula": "CePt4Ge12", "space_group": "Im-3", "property": "altermagnetism and spin splitting", "method": {"name": "r²SCAN", "program": "dft", "known_error": "Its classing of a given order agreed with a second analysis for all 137 antiferromagnets in our tests, so it is as sure as the calculated order and structure."}, "notes": ["In the calculated order, spins are opposed in half of the Ce–Ce pairs at 7.49 Å and in 2/3 at 8.64 Å. The real crystal's pattern can be another.", "The values leave out spin–orbit coupling.", "The remaining notes are on the crystal's structure and ground state.", "r²SCAN leaves the 4f electron of trivalent Ce at the Fermi level, which can make an insulator a metal. A partly filled 4f shell has several states in r²SCAN, and a calculation can end in one that is up to 0.1 eV per atom above the lowest.", "r²SCAN can give a metal moments that are too large, or that the real one lacks, and can choose the wrong order."], "values": {"is_altermagnet": false, "largest_spin_moment_within_a_sphere_μB": 0.98}, "structure": {"cell": {"a": 8.645}, "sites": [["Ce", "2a", 0, 0, 0], ["Pt", "8c", 0.25, 0.25, 0.25], ["Ge", "24g", 0, 0.1499, 0.3546]], "relaxed_in": "r²SCAN", "starting_structure": "a calculated one from the Materials Project"}, "ground_state": {"method": "r²SCAN", "program": "dft", "energy_above_hull_meV_per_atom": 16, "magnetic_order": "antiferromagnetic"}, "notes_on_the_results": {"notes": ["It isn't an altermagnet, since a translation takes one spin's atoms to the other's, which makes the two spins' bands the same at every k-point. None of the orders that were searched is one."]}}